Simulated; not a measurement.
{"formula": "KTl2RuCl6", "space_group": "Pmmn", "property": "Bader charges", "method": {"name": "r²SCAN+rVV10, with Bader's analysis of the density", "program": "our DFT code", "known_error": "In our tests on over 100 crystals, our DFT code's and VASP's mean charges of an element differed by 0.01 e in the median, and by about 0.3 e at most, in perchlorates, where our DFT code's match a calculation with all the electrons."}, "notes": ["A Bader charge is not an oxidation state: in a salt it's usually smaller, and in an alloy it also counts how the atoms share the space.", "Our own script averages the atoms' charges, and gives any maximum of the density on a bond between two like atoms of a non-metal or metalloid to those atoms.", "The values leave out spin–orbit coupling.", "The remaining notes are on the crystal's structure and ground state.", "Without a U, the gap in r²SCAN+rVV10 of a compound with moments on an open d shell can be several times too narrow.", "The magnetic orders were compared without spin–orbit coupling, which is strong on Ru, and can change which is lowest.", "r²SCAN+rVV10 can choose the wrong magnetic order, or give one to a crystal that really has none."], "caution": "The crystal's structure or ground state is in some doubt; see the notes after the results.", "structure": {"origin_choice": 2, "cell": {"a": 6.938, "b": 10.356, "c": 8.203}, "sites": [["K", "2a", 0.25, 0.25, 0.1858], ["Tl", "4e", 0.25, 0.0435, 0.6832], ["Ru", "2b", 0.25, 0.75, 0.3041], ["Cl", "4e", 0.25, 0.523, 0.306], ["Cl", "4f", 0.5093, 0.25, 0.8981], ["Cl", "4f", 0.509, 0.25, 0.49]], "relaxed_in": "r²SCAN+rVV10", "starting_structure": "a calculated one from the Alexandria database"}, "values": {"mean_charges_e": {"K": 0.87, "Tl": 0.76, "Ru": 1.23, "Cl": -0.6}, "mean_basin_volumes_Å3": {"K": 21.0, "Tl": 33.0, "Ru": 13.2, "Cl": 29.3}}, "ground_state": {"method": "r²SCAN+rVV10", "program": "our DFT code", "energy_above_hull_meV_per_atom": 52, "magnetic_order": "antiferromagnetic"}, "notes_on_the_results": {"notes": ["The basins leave out 6% of the cell, where the density is under 0.001 electrons per bohr³.", "The remaining notes are on the crystal's structure and ground state.", "The ground state's band edges weren't searched for again with spin–orbit coupling, so its gap with that may be too wide."]}, "run_times": {"this_property": ["Our DFT code, r²SCAN+rVV10 single point with Bader charges (40 atoms, 36 k-points, spin-polarised): 1.9 min on 16 vCPUs (Intel Xeon)."]}}